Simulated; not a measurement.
{"formula": "La2Pt3Zn4Ga", "space_group": "P-4m2", "property": "orbital make-up of the electronic states", "method": {"name": "r²SCAN, with Löwdin's projections of the states", "program": "our DFT code", "known_error": "In our tests on 61 crystals, our DFT code and VASP agreed within 0.05 eV on a centre and 1 point on a share nine times in ten, but another choice of orbitals often changes a share by 10 to 60% of itself, and typically moves a centre by 0.1 eV, or by 0.3 for an early metal's d and 0.7 for a metal's p."}, "notes": ["Our DFT code projects the states on free atoms' orbitals, made orthogonal by Löwdin's method, and our own script averages over energy, so counts and shares are approximate.", "A shell's centre is the mean energy of the middle 80% of its filled states, over all its element's atoms, and its marks are the means around their 10% and 90% points. Its count includes its share of the bonds, so a formally empty shell has one too.", "In our tests against measurement (in arXiv:1505.05245 and arXiv:2007.11150), r²SCAN put the d states of Zn and Cd 1.6 to 3.2 eV too high.", "Energies are from the Fermi level, and states are counted down to −12 eV, or −17 for La 5d, Zn 3d, Ga 4s and Ga 4p. A shell may have gaps between its marks, so its centre is a mean and needn't be a level. Weight in a distant band can pull a mark far out, and the centre too.", "Densities of states are of both spins, and are converged to about 5%, except beside narrow peaks and in dips. Those at the Fermi level are averaged over about 0.1 eV, so beside a steep edge they take in its tail.", "The rest of the states lies in shells that aren't named, such as most elements' outer s, or in no orbital, as between the atoms. Most metals' empty p shells aren't projected on, so their neighbours' counts and shares take in part of that weight.", "The d shell of La is wide enough to take in part of the neighbours' states, so its weight in the filled states and at the Fermi level can be too high.", "The f shell of La is empty in the free atom, so its count is mixed in from other states, and its weight in the filled states and at the Fermi level depends much on the projection.", "These states are calculated without spin–orbit coupling, which would split Pt 5d."], "values": {"filled_shells": {"La 5d": {"electrons_per_atom": 2.3, "centre_eV": -2.77, "lower_mark_eV": -6.4, "upper_mark_eV": -0.3}, "La 4f": {"electrons_per_atom": 0.2, "centre_eV": -2.03, "lower_mark_eV": -4.8, "upper_mark_eV": -0.2}, "Pt 5d": {"electrons_per_atom": 9.2, "centre_eV": -3.34, "lower_mark_eV": -5.1, "upper_mark_eV": -2.1}, "Zn 3d": {"electrons_per_atom": 9.9, "centre_eV": -7.42, "lower_mark_eV": -7.7, "upper_mark_eV": -6.9}, "Ga 4s": {"electrons_per_atom": 1.4, "centre_eV": -6.5, "lower_mark_eV": -8.9, "upper_mark_eV": -1.5}, "Ga 4p": {"electrons_per_atom": 2.7, "centre_eV": -2.96, "lower_mark_eV": -6.7, "upper_mark_eV": -0.4}}, "states_at_the_fermi_level_per_eV_per_atom": 0.48, "mean_states_per_eV_per_atom_in_ranges_from_the_fermi_level": {"−1.5 to 0 eV": 0.4, "−0.3 to 0 eV": 0.44, "0 to 0.3 eV": 0.53, "0 to 1.5 eV": 0.56}, "shares_at_the_fermi_level_percent": {"La 5d": 33, "Pt 5d": 13, "Ga 4p": 11, "La 4f": 4, "Ga 4s": 2, "Zn 3d": 1, "the rest": 36}, "states_at_the_fermi_level_per_eV_per_atom_of_its_element": {"La 5d": 0.79, "La 4f": 0.1, "Pt 5d": 0.21, "Zn 3d": 0.01, "Ga 4s": 0.077, "Ga 4p": 0.54}}, "structure": {"cell": {"a": 4.168, "c": 11.114}, "sites": [["La", "2g", 0, 0.5, 0.2507], ["Pt", "1a", 0, 0, 0], ["Pt", "2g", 0, 0.5, 0.6373], ["Zn", "1c", 0.5, 0.5, 0.5], ["Zn", "1d", 0, 0, 0.5], ["Zn", "2g", 0, 0.5, 0.8673], ["Ga", "1b", 0.5, 0.5, 0]], "relaxed_in": "r²SCAN", "starting_structure": "a calculated one from the Alexandria database"}, "ground_state": {"method": "r²SCAN", "program": "our DFT code", "energy_above_hull_meV_per_atom": 58, "magnetic_order": "none"}, "notes_on_the_results": {"notes": ["Within 1.5 eV of the Fermi level the density of states, per eV and atom and averaged over about 0.1 eV, is highest (0.70) at +0.75 eV. Within 1.5 eV of the Fermi level it is lowest (0.28) at −1.20 eV."]}, "run_times": {"this_property": ["Our DFT code, r²SCAN single point with density of states (10 atoms, 324 k-points, 1,536-point k-mesh for the density of states): 46 s on 16 vCPUs (Intel Xeon)."]}}